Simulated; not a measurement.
{"formula": "In2TiO3", "space_group": "Pnma", "property": "electric field gradients and quadrupole couplings", "method": {"name": "r²SCAN+U (U = 1.4 eV on Ti)", "program": "dft", "known_error": "In our tests on 74 crystals, none a known magnet or with a U, 83 quadrupole couplings lay typically 10% from the measured ones, but small ones can be far off, and in four salts with nearly degenerate d orbitals Fe's Mössbauer splittings were mostly 1.6 to 3 times too large."}, "notes": ["The gradients are for atoms at rest. Vzz is the tensor's principal value of largest size. A coupling is the size of eQVzz/h, for the isotope's tabulated quadrupole moment Q (Stone, IAEA, INDC(NDS)-0833, 2021). A site's number counts its element's sites in the structure's order.", "Spin–orbit coupling is left out, which can move the gradients at and beside In. In our tests it moved some heavy elements' by next to nothing, and Bi's in Bi₂Se₃ by over half.", "The remaining notes are on the crystal's structure and ground state.", "In our tests on oxides, the gap in r²SCAN with a U missed measured ones by 0.5 eV on average, and was about as often too wide as too narrow."], "caution": "Some of these results are doubtful; see the notes after them.", "structure": {"cell": {"a": 12.194, "b": 3.67, "c": 9.59}, "sites": [["In", "4c", 0.1005, 0.25, 0.1274], ["In", "4c", 0.1526, 0.25, 0.7513], ["Ti", "4c", 0.4021, 0.25, 0.9507], ["O", "4c", 0.0489, 0.25, 0.4404], ["O", "4c", 0.3011, 0.25, 0.0852], ["O", "4c", 0.334, 0.25, 0.778]], "relaxed_in": "r²SCAN+U (U = 1.4 eV on Ti)", "starting_structure": "a guess, made by putting other elements into another crystal's structure, and relaxing or resizing it with learned potentials"}, "values": {"sites": {"In1": {"Vzz_1e21_V_per_m2": -8.06, "asymmetry": 0.28, "Vzz_axis": "at 53° to its shortest bond (to O)", "isotope": "115In", "quadrupole_coupling_size_MHz": 150, "highest_NQR_line_MHz": 24.9}, "In2": {"Vzz_1e21_V_per_m2": -16.7, "asymmetry": 0.04, "Vzz_axis": "at 20° to its shortest bond (to O)", "isotope": "115In", "quadrupole_coupling_size_MHz": 313, "highest_NQR_line_MHz": 52.1}, "Ti": {"Vzz_1e21_V_per_m2": 3.54, "asymmetry": 0.3, "isotope": "49Ti", "quadrupole_coupling_size_MHz": 21.1, "highest_NQR_line_MHz": 4.49}, "O1": {"Vzz_1e21_V_per_m2": 1.3, "asymmetry": 0.66, "isotope": "17O", "quadrupole_coupling_size_MHz": 0.804, "highest_NQR_line_MHz": 0.225}, "O2": {"Vzz_1e21_V_per_m2": 0.42, "asymmetry": 0.9, "isotope": "17O", "quadrupole_coupling_size_MHz": 0.259, "highest_NQR_line_MHz": 0.07}, "O3": {"Vzz_1e21_V_per_m2": 1.29, "asymmetry": 0.87, "isotope": "17O", "quadrupole_coupling_size_MHz": 0.798, "highest_NQR_line_MHz": 0.215}}}, "ground_state": {"method": "r²SCAN+U", "program": "dft", "energy_above_hull_meV_per_atom": 119, "magnetic_order": "none"}, "notes_on_the_results": {"notes": ["By Löwdin's projections, In1's p orbital along the axis of Vzz holds 0.41 electrons, and the two across it 0.31 each on average; In2's p orbital along the axis of Vzz holds 0.47 electrons, and the two across it 0.31 each on average. These counts move charge from anions to cations, so they compare only between sites with like neighbours, and to about 0.03 electron. In our tests an imbalance of under 0.2 electron followed the gradient poorly.", "Where the asymmetry is near 1, Vzz's sign and axis say little.", "The remaining notes are on the crystal's structure and ground state.", "The crystal's relaxation moved far from the starting structure."]}, "run_times": {"this_property": ["r²SCAN+U single point with electric field gradients (24 atoms, 80 k-points): 40 s on 4 vCPUs (AMD EPYC).", "r²SCAN+U single point (24 atoms, 80 k-points): 57 s on 4 vCPUs (AMD EPYC).", "Together these used 6.5 vCPU-minutes."]}}